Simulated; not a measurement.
{"formula": "Nb3Br8", "space_group": "R-3m", "property": "relaxed structure and ground state", "method": {"name": "r²SCAN", "program": "dft", "in_general": "The crystal is relaxed with density functional theory in a plane-wave PAW code, using r²SCAN, a meta-GGA functional, with spin. DFT starts from a learned potential's guess (PET-MAD or PET-OMat) where that lies near the starting structure, and from the starting structure too where the guess goes far. A few collinear magnetic orders are tried wherever a moment survives, and the relaxation keeps the starting symmetry unless such an order lowers it. All this is at 0 K, for perfectly ordered crystals, without zero-point energy, spin–orbit coupling, a Hubbard U or long-range dispersion forces."}, "structure": {"cell": {"a": 7.132, "c": 40.671}, "sites": [["Nb", "18h", 0.1339, 0.8661, 0.4154], ["Br", "6c", 0, 0, 0.2166], ["Br", "6c", 0, 0, 0.3666], ["Br", "18h", 0.1644, 0.8356, 0.9531], ["Br", "18h", 0.1654, 0.8346, 0.5414]], "relaxed_in": "r²SCAN", "starting_structure": "a measured one from the Crystallography Open Database", "before_relaxation": {"space_group": "R-3m", "cell": {"a": 7.08, "c": 38.975}, "sites": [["Nb", "18h", 0.1357, 0.8643, 0.4159], ["Br", "6c", 0, 0, 0.2152], ["Br", "6c", 0, 0, 0.3648], ["Br", "18h", 0.163, 0.837, 0.9545], ["Br", "18h", 0.1663, 0.8337, 0.5398]]}}, "values": {"volume_Å3_per_atom": 27.15, "density_g_per_cm3": 5.1, "formation_energy_eV_per_atom": -1.127, "cohesive_energy_eV_per_atom": 3.85, "band_gap_eV": 0.6, "least_direct_gap_eV": 0.67, "magnetic_order": "antiferromagnetic", "net_spin_moment_μB_per_formula_unit": 0.0, "largest_atomic_spin_moment_μB": 0.18}, "measured": ["Measured at an unlisted temperature: a = 7.080 Å and c = 38.975 Å (Journal of the Less-Common Metals 11, 31, 1966; COD 1539108). The relaxed volume is 5.9% larger. In the measured cell, the relaxed fractional coordinates put every atom within 0.07 Å of its measured place."], "notes_on_the_results": {"notes": ["Relaxed Nb₃Br₈: space group R-3m, 22 atoms in the primitive cell, 27.15 Å³ per atom, 5.10 g/cm³", "Neighbours: Nb has 6 Br at 2.57 to 2.84 Å and 2 Nb at 2.87 Å [NbBr₆ octahedron, uneven bonds, angles 79 to 112°]. Br1 has 3 Nb at 2.84 Å. Br2 has 3 Nb at 2.58 Å. Br3 has 2 Nb at 2.71 Å (104° apart). Br4 has 2 Nb at 2.57 Å (68° apart).", "The strongest bonds, judged by their lengths, form layers, and the shortest contact between those is Br–Br at 3.87 Å.", "Formation energy: −1.127 eV per atom, from bcc Nb (space group Im-3m) and solid Br₂ (space group Cmce).", "Magnetism: antiferromagnetic, with no net moment. Spins are parallel out to 6.22 Å, and opposed in all of the Nb–Nb pairs at 6.72 Å and in all at 7.08 Å. The spins form alternating (001) layers, 6.7 to 6.9 Å apart. The moments within atomic spheres, whose radii are about 0.4 of each atom's shortest bond and so grow with it, are Nb ±0.18 μB.", "This is the lowest state found from 17 collinear starts. On the structure relaxed from parallel spins, rougher runs with fewer k-points give the states these energies in meV per Nb, by the share of Nb–Nb pairs that are opposed: this order (none at 4.26 Å, all at 6.72 Å and all at 7.20 Å), −6.6; none at 4.26 Å, none at 6.72 Å and all at 7.20 Å, −6.3; 2/3 at 4.26 Å, 1/3 at 6.72 Å and all at 7.20 Å, −5.4; 2/3 at 4.26 Å, 2/3 at 6.72 Å and all at 7.20 Å, −5.4; parallel, 0. With each relaxed and with the full k-points, this state lies 7.3 meV per Nb below parallel spins. The list leaves out further states, from −0.3 up.", "Band gap (r²SCAN): 0.60 eV, indirect, from the zone-boundary point k = (0, 0, 1.5) to the zone-boundary point k = (0.5, 0, 0.5). The least direct gap is 0.67 eV, at a point near k = (0.09, 0.09, 1.5). Here k is in the reciprocal axes of the conventional cell."]}, "run_times": {"this_calculation": ["r²SCAN single point, 6 runs (22 atoms): from 7 s (25 k-points, light settings) to 15 s (25 k-points, spin-polarised, light settings) on 4 vCPUs (AMD EPYC), summing to 74 s.", "r²SCAN single point, 15 runs (spin-polarised): from 8 s (22 atoms, 25 k-points, light settings) to 30 s (44 atoms, 18 k-points, light settings) on 16 vCPUs, summing to 3.7 min.", "r²SCAN relaxation, 3 runs (22 atoms, spin-polarised): from 18 s (81 k-points, 2 steps) to 25 s (81 k-points, 5 steps) on 16 vCPUs (AMD EPYC), summing to 66 s.", "r²SCAN single point with band energies, 2 runs (22 atoms, 81 k-points, spin-polarised): 28 s (bands at 38 k-points) and 2.0 min (bands at 48 k-points) on 16 vCPUs.", "Together these used 2.0 vCPU-hours."]}}